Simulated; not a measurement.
{"formula": "BaPd4P2", "space_group": "Cmmm", "property": "relaxed structure and formation energy", "method": {"name": "r²SCAN", "program": "dft", "known_error": "On compounds other than oxides and halides in our tests, it missed measured formation enthalpies by 0.06 eV per atom and volumes by 1.6% on average. Its competing phases and elements may have used any of our builds. Put on one zero, their energies agreed within 0.13 meV per atom in nine of ten, but about one magnetic run in fifty ended in another state."}, "notes": ["The hull is built from a list of measured and predicted phases of these elements, in the same method. Most of those were relaxed by a learned potential and then loosely by DFT, which in a few left the potential's cell as it was.", "In our tests the cohesive energies of 22 transition metals missed by 0.4 eV per atom on average, and a compound carries its elements' errors in proportion.", "The states at the Fermi level are averaged over about 0.1 eV.", "A label such as Pd1 counts that element's sites, in the structure's order.", "The formation energy is relative to bcc Ba, fcc Pd (ferromagnetic in r²SCAN, unlike the real metal; the moments lower that metal by about 10 meV per Pd atom) and black P (measured enthalpies usually start from red P or else from white P, which lies higher).", "Our list of phases has no other structure of this formula, so none was compared."], "values": {"formation_energy_eV_per_atom": -0.745, "energy_above_hull_meV_per_atom": 31, "cohesive_energy_eV_per_atom": 4.35, "band_gap_eV": 0.0, "states_at_fermi_level_per_eV_per_atom": 0.62, "unenhanced_sommerfeld_coefficient_mJ_per_K2_per_mol_of_atoms": 1.46, "density_g_per_cm3": 7.72, "volume_Å3_per_atom": 19.2, "magnetic_order": "none", "dimensions_of_bonding": 3, "is_polar": false, "nearest_neighbours_Å": {"Pd–P": 2.33, "Ba–P": 3.48}, "neighbours": {"Ba": "8 P at 3.48 Å [BaP₈ cube]", "Pd1": "2 P at 2.33 Å (128° apart) and 8 Pd (2 at 2.86, 2 at 2.88 and 4 at 2.95 Å)", "Pd2": "2 P at 2.34 Å (126° apart) and 8 Pd (2 at 2.84, 2 at 2.86 and 4 at 2.95 Å) [1 more P at 2.98 Å]", "P": "4 Pd (2 at 2.33 and 2 at 2.34 Å) and 4 Ba at 3.48 Å [PPd₄Ba₄ square antiprism]"}, "shortest_distances_of_other_pairs_Å": {"Ba–Pd": 3.55}, "lowest_mixture_of_other_formulas": [{"formula": "BaPd8P4", "space_group": "I4/m", "share_of_atoms": 0.619, "formation_energy_eV_per_atom": -0.676, "structure_is_by_analogy": true}, {"formula": "BaPd3P", "space_group": "I4_1md", "share_of_atoms": 0.238, "formation_energy_eV_per_atom": -0.837, "structure_is_from": "OQMD"}, {"formula": "BaPdP", "space_group": "P2_1/c", "share_of_atoms": 0.143, "formation_energy_eV_per_atom": -1.107, "structure_is_from": "the Materials Project"}], "energy_above_that_mixture_meV_per_atom": 31}, "structure": {"cell": {"a": 4.166, "b": 15.45, "c": 4.176}, "sites": [["Ba", "2a", 0, 0, 0], ["Pd", "4i", 0, 0.3142, 0], ["Pd", "4j", 0, 0.1878, 0.5], ["P", "4j", 0, 0.3808, 0.5]], "relaxed_in": "r²SCAN", "before_relaxation": {"source": "a calculated one from the Alexandria database", "space_group": "Cmmm", "cell": {"a": 4.362, "b": 14.445, "c": 4.413}, "sites": [["Ba", "2a", 0, 0, 0], ["Pd", "4i", 0, 0.3147, 0], ["Pd", "4j", 0, 0.1884, 0.5], ["P", "4j", 0, 0.3734, 0.5]]}}, "notes_on_the_results": {"notes": ["DFT reaches this structure both by itself and after a learned potential has taken the relaxation's first steps. No distortion of lower symmetry was looked for, except any that an order of spins or orbitals brings, so the crystal may be unstable against one.", "Through its 8 P, Ba shares faces with 4 Ba, and edges with 4 Ba. That count leaves out Pd.", "No lower state came from starting with parallel spins."]}, "run_times": {"relaxation_and_ground_state": ["The learned potential PET-MAD, first guess at the structure, which DFT may not use (7 atoms): 9 s on 4 vCPUs (Intel Xeon).", "r²SCAN single point, 6 runs (7 atoms): from 7 s (64 k-points, spin-polarised) to 21 s (280 k-points, spin-polarised, light settings) on 4 vCPUs, summing to 81 s.", "r²SCAN relaxation, 3 runs (7 atoms): from 8 s (160 k-points, 3 steps) to 17 s (100 k-points, 8 steps) on 4 vCPUs (Intel Xeon 6975P-C), summing to 40 s.", "r²SCAN single point with band energies (7 atoms, 336 k-points, bands at 302 k-points): 19 s on 4 vCPUs (AMD EPYC 9R14).", "Together these used 9.9 vCPU-minutes."]}}